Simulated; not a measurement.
{"step": "Al(C2H5)2* + TaBr5* → Al(C2H5)2Br* + TaBr4*", "face": "Al₃Ta(110)", "about": "Part of a network of reactions for the thermal atomic layer deposition of Al3Ta on itself. The slab was cut from the crystal at rev-vdW-DF2's lattice (a = 3.846, c = 8.550 Å), and is 8.1 Å thick, with its lowest 57% of atoms held and Al outermost. In rev-vdW-DF2 it had the lowest surface energy of 23 endings of 9 low-index faces that aren't polar, each in its smallest cell, at chemical potentials midway between those of the film's equilibria with its two neighbouring solids. In rev-vdW-DF2's tests of this slab with Cl, CO and an adatom, a finer k-mesh than the energies' moved an energy of adsorption by up to 0.01 eV (0.7%), a wider cell (where the site was the same) by 0.01 eV (0.6%), and more held layers by 0.04 eV (2.3%), where the percentages are of those energies' mean size.", "method": "Plane-wave PAW DFT in our DFT code. rev-vdW-DF2 made the structures and vibrations, from starts that learned potentials proposed, and r²SCAN+rVV10, optB88-vdW and RPBE are single points on those structures. optB88-vdW is close kin to rev-vdW-DF2, so their agreement shows little, and RPBE has no dispersion, so it binds large fragments too weakly. A star marks what is adsorbed. Each fragment is alone in its cell on a clean face, where a film that grows is crowded and rough. Energies are electronic, with no zero-point energy unless they say so. The slab is Al88Ta24, with its lowest 64 atoms held, in a cell of 1.86 nm² by 27.5 Å, with a dipole correction. Its k-mesh is 2×2 shifted for structures and 3×3 shifted for energies, which are extrapolated from a Gaussian smearing of 0.2 eV. Each energy had a search for lower electronic states. rev-vdW-DF2's also tested for a magnet, and the other methods have spin only where it found one. Wavenumbers are with the slab held still, so by the reduced mass the stretch of a bond to one of its atoms is too low, by up to about half where that atom is much the lighter. Reactants and products are each at their lowest found, and apart, from runs that aren't among those timed here. For a metal complex that any cycle doses, a whole silane, H2, O2, O3 and N2O, that is only among the forms in which it lands from the gas. Atoms count as bonded within 1.22 times the sum of their covalent radii plus 0.1 Å, and hollows of different stacking aren't told apart.", "search": "The learned potential PET-MAD began 18 scans and 40 guesses with the bonds half made, and refined the lowest, which it also tried at 24 other places. Another learned potential climbed from 32 copies of the lowest tops. DFT tried 3 of the lowest paths, and a lower one may exist. Moves between sites and conformers are taken to be faster than the step. One calculator jumped between all these structures, which is the likely cause of any warning on its trajectory's energy.", "known_errors": ["Against 15 barriers of small molecules on Ru, Rh, Ir and NiAl, derived from measurements (three are those of functionals that match molecular beams, one of them RPBE), the mean absolute error was 0.41 eV (46% of the mean size) in rev-vdW-DF2, 0.50 (55%) in r²SCAN+rVV10, 0.35 (39%) in optB88-vdW and 0.16 (18%) in RPBE. On average rev-vdW-DF2 put the 7 from the gas 0.56 eV (77%) too low, the 5 splittings on the surface 0.29 eV (31%) too low and the 3 recombinations 0.28 eV (22%) too high. In rev-vdW-DF2, 29 differences between them of over 0.2 eV (0.87 on average) were 58% off, and 86% had the right sign. So rev-vdW-DF2 missed our pass mark (0.2 eV and 25%, with differences under 50% off and 85% right in sign). RPBE met it. Trends between faces are barely tested. No measured case had a halogen, a precursor or a large ligand, or was on Mo or a silicide.", "In all 26 whole reactions that were checked against tabulated enthalpies (of metal halides, carbonyls and RuO₄), all four methods put the way from the gaseous precursor to the film too far uphill, by a mean 1.6 to 1.9 eV a molecule (47% to 57% of the mean size). Their spread doesn't show this error, and how it's shared among the steps is unknown.", "A random 162 steps were searched again on PET-MAD alone, about three times as hard and from another seed. In rev-vdW-DF2 its top was over 0.1 eV lower (about 14% of a typical barrier) in 24, and that much higher in 11. Only 10 of the lower ones were converged saddles that lead to the products, and those were at most 0.5 eV lower.", "As a test of the program alone, VASP made r²SCAN+rVV10 single points on the same structures for 1099 steps of smaller fragments without spin. Its barriers differed from our DFT code's by a mean 0.004 eV (0.6% of their mean size), and by at most 0.03."], "outcome": "The top is a saddle that was converged on DFT's forces, with a negative curvature along its mode. DFT relaxations from its two sides gave the structures before and after it. Those could stop at 0.05 eV/Å, so either may be a shelf and no true minimum.", "top_above_the_reactants_eV": {"rev-vdW-DF2": -0.1, "r²SCAN+rVV10": 0.01, "optB88-vdW": -0.07, "RPBE": 0.23, "range": "0.33 eV, 322% of their mean size (0.11 eV without RPBE)"}, "reaction_energy_eV": {"rev-vdW-DF2": -1.6, "r²SCAN+rVV10": -1.52, "optB88-vdW": -1.56, "RPBE": -1.35, "range": "0.25 eV, 17% of their mean size (0.08 eV without RPBE)", "signs": "agree"}, "rates": {"about": "By transition-state theory, at kT/h over the highest in free energy of the top and the two sides, with no tunnelling, diffusion or count of equivalent paths. Where two fragments meet, a constant is per site, and is to be multiplied by both coverages. The adsorbate's atoms vibrate harmonically on a rigid slab, with imaginary modes and those under 50 cm⁻¹ raised to that, which understates the entropy of what is loosely bound.", "°C": [200, 300, 400], "forward": {"rev-vdW-DF2_zero_point_change_to_the_top_eV": -0.01, "rev-vdW-DF2_prefactor_over_the_top_at_300_°C_per_s": "1.9e+11", "log10_rate_constant_per_s": {"rev-vdW-DF2": [12.4, 12.2, 12.0], "r²SCAN+rVV10": [11.3, 11.3, 11.3], "optB88-vdW": [12.0, 11.9, 11.8], "RPBE": [8.9, 9.3, 9.6], "range": [3.5, 2.9, 2.4], "range_without_RPBE": [1.1, 0.9, 0.7]}}, "backward": {"rev-vdW-DF2_zero_point_change_to_the_top_eV": -0.01, "rev-vdW-DF2_prefactor_over_the_top_at_300_°C_per_s": "1.6e+12", "log10_rate_constant_per_s": {"rev-vdW-DF2": [-3.7, -0.9, 1.1], "r²SCAN+rVV10": [-4.0, -1.2, 0.8], "optB88-vdW": [-3.6, -0.8, 1.1], "RPBE": [-4.5, -1.6, 0.5], "range": [0.9, 0.8, 0.6], "range_without_RPBE": [0.4, 0.4, 0.3]}}}, "in_rev-vdW-DF2": {"apart": {"Al(C2H5)2*": "Al to 4 Al and 1 Ta", "TaBr5*": "Ta to 4 Al and 1 Ta; Br to 1 Al (×4)", "Al(C2H5)2Br*": "Al to 3 Al and 1 Ta; Br to 1 Al; C to 1 Al", "TaBr4*": "Ta to 4 Al and 1 Ta; Br to 1 Al (×4)"}, "along_the_path": {"before": {"eV_against_the_top_on_the_structures_mesh": -0.04, "parting_Ta16–Br19_Å": 2.76, "forming_Al1–Br19_Å": 5.13, "bonded": "Al to 3 Al and 1 Ta; C to 1 Al; Ta to 3 Al and 1 Ta; Br to 1 Al (×3); Br to 2 Al"}, "top": {"eV_against_the_top_on_the_structures_mesh": 0.0, "parting_Ta16–Br19_Å": 2.87, "forming_Al1–Br19_Å": 4.17, "bonded": "Al to 3 Al and 1 Ta; C to 1 Al; Ta to 4 Al and 1 Ta; Br to 1 Al (×3); Br to 2 Al"}, "after": {"eV_against_the_top_on_the_structures_mesh": -1.06, "parting_Ta16–Br19_Å": 4.89, "forming_Al1–Br19_Å": 2.55, "bonded": "Al to 3 Al and 1 Ta; C to 1 Al; Ta to 4 Al and 1 Ta; Br to 1 Al (×4); Br to 2 Al"}}, "at_the_top": {"bonds_to_the_slab_Å": {"Al1–Al(s)": [2.62, 2.98, 3.07], "Al1–Ta(s)": [2.69], "C9–Al(s)": [2.17], "Ta16–Al(s)": [2.86, 3.06, 3.08, 3.24], "Ta16–Ta(s)": [2.9], "Br17–Al(s)": [2.48], "Br19–Al(s)": [2.43], "Br20–Al(s)": [2.46], "Br21–Al(s)": [2.61, 2.69]}, "own_bonds_Å": {"Al1–C2": 1.99, "C2–C5": 1.53, "Al1–C9": 2.27, "C9–C12": 1.54, "Ta16–Br17": 2.71, "Ta16–Br18": 2.62, "Ta16–Br19": 2.87, "Ta16–Br20": 2.73, "Ta16–Br21": 2.91}, "bader_charge_e": -2.46, "bader_charges_e": {"Al1": 1.26, "C2": -0.66, "C5": 0.03, "C9": -0.85, "C12": 0.03, "Ta16": 1.13, "Br17": -0.67, "Br18": -0.53, "Br19": -0.7, "Br20": -0.68, "Br21": -0.72}, "work_function_eV": {"clean": 4.01, "with_it": 4.49}, "d_band_centre_of_the_bonded_atoms_when_clean_eV": 0.47, "largest_move_of_a_slab_atom_Å": 0.22, "wavenumbers_cm-1": "10i 27 33 41 59 62 68 73 79 85 88 90 95 101 103 118 130 131 133 148 155 158 161 166 170 181 198 219 246 275 306 361 517 561 593 877 895 930 938 977 996 1159 1171 1191 1215 1356 1361 1374 1389 1413 1427 1443 1445 2864 2874 2878 2900 2909 2933 2964 2968 2968 2992", "structure_Å": "Al1 0.00 0.00 1.44; C2 0.81 0.50 3.18; H3 0.01 0.69 3.91; H4 1.31 -0.42 3.53; C5 1.81 1.66 3.20; H6 2.27 1.80 4.19; H7 1.34 2.62 2.92; H8 2.65 1.50 2.50; C9 -1.89 -0.93 2.31; H10 -2.51 -1.84 2.17; H11 -1.07 -1.34 2.94; C12 -2.70 0.11 3.11; H13 -3.67 0.30 2.62; H14 -2.18 1.08 3.19; H15 -2.92 -0.24 4.13; Ta16 4.86 -3.65 1.72; Br17 7.40 -3.09 2.47; Br18 4.65 -4.12 4.29; Br19 2.08 -3.49 2.38; Br20 4.52 -1.07 2.53; Br21 6.01 -6.29 2.24; Ta(s) 0.45 -0.01 -1.21; Al(s) 0.69 2.60 -0.04; Al(s) 0.18 -2.56 -0.09; Al(s) -2.09 -0.91 0.15; Ta(s) 4.74 -3.37 -1.16; Al(s) 4.95 -0.84 0.12; Al(s) 4.38 -5.97 0.12; Al(s) 7.17 -2.51 0.07; Al(s) 2.33 -4.24 0.08; Al(s) 6.64 -7.57 0.05"}}, "notes": ["Whatever has over nine atoms other than H is in a wider cell than the rest. Each energy is taken against its own cell's clean slab.", "In rev-vdW-DF2, optB88-vdW the top lies below the reactants or the products, so the barrier is only the rise to the higher of those."], "notes_on_the_results": {"doubts": ["The minimum just before the top, with the reactants side by side, lies 0.13 eV below them apart, so the barrier from there is that much higher."]}, "run_times": ["a search for a fragment's poses with the learned potential PET-MAD (127 atoms): 2,308 s on 16 vCPUs (Intel Xeon).", "a search for a step's saddles with the learned potential PET-MAD (133 atoms): 3,472 s on 16 vCPUs (AMD EPYC).", "rev-vdW-DF2 search for a saddle and its ends in our DFT code, with the learned potential PET-MAD choosing the steps (133 atoms): 5,112 s on 16 vCPUs (AMD EPYC).", "rev-vdW-DF2 relaxation of a slab in our DFT code (112 atoms): 74 s on 16 vCPUs (AMD EPYC).", "rev-vdW-DF2 single point on a slab in our DFT code, with a search for lower electronic states, 2 runs (112 atoms): 42 to 577 s each on 16 vCPUs (AMD EPYC).", "r²SCAN+rVV10 single point on a slab in our DFT code, with a search for lower electronic states, 2 runs (112 to 133 atoms): 257 to 427 s each on 16 vCPUs (AMD EPYC, Intel Xeon).", "optB88-vdW single point on a slab in our DFT code, with a search for lower electronic states, 2 runs (112 to 133 atoms): 103 to 327 s each on 16 vCPUs (AMD EPYC, Intel Xeon).", "RPBE single point on a slab in our DFT code, with a search for lower electronic states, 2 runs (112 to 133 atoms): 89 to 132 s each on 16 vCPUs (Intel Xeon).", "searches for saddles and their ends with a learned potential, and not DFT (133 atoms): 47 s on one shared H100.", "rev-vdW-DF2 single point on a slab in our DFT code, with a search for lower electronic states (133 atoms): 261 s on 32 vCPUs (AMD EPYC).", "rev-vdW-DF2 force constants of an adsorbate by finite differences in our DFT code, 4 runs (133 atoms): 1,342 to 3,259 s each on 16 vCPUs (AMD EPYC, Intel Xeon)."]}